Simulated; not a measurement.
{"formula": "Y2Fe3Co", "space_group": "R-3m", "property": "plasma frequency and Fermi velocity", "method": {"name": "r²SCAN", "program": "The DFT code and BoltzTraP2 26.3.1", "known_error": "In our tests on 28 metals, its plasma frequencies missed the measured ones by 13% in the median and were mostly too high, most of all in the magnets Fe and FeSn, at 1.7 and 2.6 times the measured."}, "notes": ["BoltzTraP2 interpolated the bands from 580 irreducible k-points. The sums over the Fermi surface are at 300 K, without spin–orbit coupling. The plasma frequency is Drude's, unscreened. All electrons are taken to have one mean free path λ, which isn't calculated. Correlations that make electrons heavier are left out.", "These are the figures of the magnetic order that is given, and can change much with that order.", "The remaining notes are on the crystal's structure and ground state.", "r²SCAN puts the magnetic metals Cr, Fe and Co too low in energy beside many of their compounds, so one that has been made can seem unstable, most of all where that element is among its competing phases.", "r²SCAN can give a metal moments that are too large, or that the real one lacks, and can choose the wrong order."], "values": {"plasma_frequency_eV": 2.96, "rms_fermi_velocity_1e5_m_per_s": 4.49, "resistivity_times_mean_free_path_1e-16_ohm_m2": 28.1, "lowest_plasma_frequency_eV": 2.95, "highest_plasma_frequency_eV": 2.97, "resistivity_times_mean_free_path_along_best_axis_1e-16_ohm_m2": 27.6, "resistivity_times_mean_free_path_along_worst_axis_1e-16_ohm_m2": 28.4, "spin_polarisation_of_current_percent": 51}, "structure": {"cell": {"a": 5.202, "c": 12.623}, "sites": [["Y", "6c", 0, 0, 0.3745], ["Fe", "9d", 0.5, 0, 0.5], ["Co", "3a", 0, 0, 0]], "relaxed_in": "r²SCAN", "starting_structure": "a calculated one from the Alexandria database"}, "ground_state": {"method": "r²SCAN", "program": "dft", "energy_above_hull_meV_per_atom": 41, "magnetic_order": "ferrimagnetic"}, "notes_on_the_results": {"notes": ["The plasma frequency is 2.95 eV in the ab plane and 2.97 along c, with a root mean square of 2.96.", "The resistivity times λ is 28.4 × 10⁻¹⁶ Ω m² in the ab plane and 27.6 along c, with a harmonic mean of 28.1.", "The mean plasma frequency is 2.57 eV for the majority spin and 1.46 eV for the minority spin, which add in squares. In these sums the two spins have 0.12 and 0.15 states per eV and atom, with root-mean-square velocities of 5.90 and 2.95 × 10⁵ m/s. With one relaxation time, the current's spin polarisation is 51%, in favour of the majority spin."]}, "run_times": {"this_property": ["r²SCAN single point with band energies, 5 runs (6 atoms, 1,024 k-points, spin-polarised): from 12 s (bands at 85 k-points) to 18 s (bands at 320 k-points) on 16 vCPUs (AMD EPYC), summing to 76 s.", "BoltzTraP2, band interpolation and Boltzmann transport, 3 runs (6 atoms, 9 bands): from 10 s (231 irreducible k-points) to 11 s (85 irreducible k-points) on 4 vCPUs (AMD EPYC), summing to 31 s.", "Together these used 22 vCPU-minutes."]}}